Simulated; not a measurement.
{"formula": "Ti10Ge6C", "space_group": "P-31m", "property": "electric field gradients and quadrupole couplings", "method": {"name": "r²SCAN", "program": "dft", "known_error": "In our tests on 74 crystals, 83 quadrupole couplings of various elements lay typically 10% from the measured ones, and within 25% four times in five, though small ones can be far off."}, "notes": ["The gradients are for atoms at rest. Vzz is the tensor's principal value of largest size. A coupling is the size of eQVzz/h, for the isotope's tabulated quadrupole moment Q (Stone, IAEA, INDC(NDS)-0833, 2021). A site's number counts its element's sites in the structure's order."], "caution": "Some of these results are doubtful; see the notes after them.", "structure": {"cell": {"a": 7.529, "c": 5.22}, "sites": [["Ti", "2c", "1/3", "2/3", 0], ["Ti", "2d", "1/3", "2/3", 0.5], ["Ti", "6k", 0.2368, 0, 0.2394], ["Ge", "6k", 0.3977, 0, 0.7469], ["C", "1a", 0, 0, 0]], "relaxed_in": "r²SCAN", "starting_structure": "a guess, made by putting other elements into another crystal's structure, and relaxing or resizing it with learned potentials"}, "values": {"sites": {"Ti1": {"Vzz_1e21_V_per_m2": -1.96, "asymmetry": 0.0, "Vzz_axis": "along c (towards a neighbouring Ti)", "isotope": "49Ti", "quadrupole_coupling_size_MHz": 11.7, "highest_NQR_line_MHz": 2.51}, "Ti2": {"Vzz_1e21_V_per_m2": -2.59, "asymmetry": 0.0, "Vzz_axis": "along c (towards a neighbouring Ti)", "isotope": "49Ti", "quadrupole_coupling_size_MHz": 15.5, "highest_NQR_line_MHz": 3.32}, "Ti3": {"Vzz_1e21_V_per_m2": 2.82, "asymmetry": 0.55, "Vzz_axis": "at 87° to its shortest bond (to C)", "isotope": "49Ti", "quadrupole_coupling_size_MHz": 16.8, "highest_NQR_line_MHz": 3.49}, "Ge": {"Vzz_1e21_V_per_m2": 9.2, "asymmetry": 0.84, "isotope": "73Ge", "quadrupole_coupling_size_MHz": 43.6, "highest_NQR_line_MHz": 6.83}, "C": {"Vzz_1e21_V_per_m2": -0.31, "asymmetry": 0.0}}}, "ground_state": {"method": "r²SCAN", "program": "dft", "energy_above_hull_meV_per_atom": 0, "magnetic_order": "none"}, "notes_on_the_results": {"notes": ["At Ge and C, a coarser mesh of k-points may change the gradient by up to a quarter, or by 0.04 × 10²¹ V/m² where it is small.", "Where the asymmetry is near 1, Vzz's sign and axis say little."]}, "run_times": {"this_property": ["r²SCAN single point with electric field gradients, 2 runs (17 atoms): 9 s (490 k-points) and 17 s (768 k-points) on 16 vCPUs (AMD EPYC)."]}}